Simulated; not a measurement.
{"formula": "In4Se3", "space_group": "Pnnm", "property": "point defect", "of": {"defect": "Cl on Se's site", "site": ["Se", "4g", 0.3432, 0.4241, 0]}, "method": {"name": "HSE06 supercell at one k-point, with the atoms held where r²SCAN+rVV10 left them after a search in PBEsol, and corrected for its size", "program": "VASP 6.6.1, with our DFT code for the band gap and the permittivities, and pydefect 0.10.1 for the correction", "known_error": "Twenty donors' levels were 0.13 eV from measured ones on average, but the eight deeper than 0.1 eV were 0.3 off and the worst 1.2."}, "notes": ["Only the nearest neighbours are listed, so longer bonds may be left out.", "A shallow level's depth isn't the hybrid's own, since the model takes its mass and permittivity from the study in r²SCAN."], "caution": "Some of these results are doubtful; see the notes after them.", "values": {"host_band_gap_eV": 0.6, "stable_charges": [1, 0], "transition_levels": [{"charges": "+1/0", "above_valence_band_eV": 0.6, "below_conduction_band_eV": 0.0, "kind": "shallow donor"}]}, "structure": {"cell": {"a": 12.369, "b": 15.302, "c": 4.099}, "sites": [["In", "4g", 0.0251, 0.1865, 0], ["In", "4g", 0.1048, 0.4253, 0], ["In", "4g", 0.1434, 0.0327, 0], ["In", "4g", 0.1607, 0.7099, 0], ["Se", "4g", 0.3432, 0.4241, 0], ["Se", "4g", 0.3484, 0.0957, 0], ["Se", "4g", 0.3609, 0.7704, 0]], "relaxed_in": "r²SCAN+rVV10", "starting_structure": "a calculated one from the Materials Project"}, "ground_state": {"method": "r²SCAN+rVV10", "program": "our DFT code", "energy_above_hull_meV_per_atom": 9, "magnetic_order": "none"}, "notes_on_the_results": {"notes": ["Charges from +1 to −1 were calculated, in a supercell of 84 atoms whose images lie 12.3 Å apart. There, at one mean-value k-point, away from Γ, VASP relaxed 14 defect structures with PBEsol, and then, with r²SCAN+rVV10, the best at each charge that the defect held. A relaxation stops, often at its first step in the second functional, once it is predicted to gain under 4 meV more in the first or 8 meV in the second, and that gain is counted. One that runs out of steps may have up to 50 meV left. The size correction (after Kumagai and Oba) uses a static permittivity of 22 to 31 by axis, from our DFT code's perturbation theory with r²SCAN. That functional gives this crystal a direct gap of only 0.44 eV, so the permittivity is a rough one, from a coarse k-mesh that avoids the points of high symmetry. Of three sites it is on the one that is lowest at a charge of +1, by 0.06 and 0.21 eV in PBEsol. Its other charges were started only there, and on another site its levels may differ.", "VASP then ran HSE06 on two of the defect's structures and on the perfect cell, with the atoms held. Those are the states that were stable in r²SCAN or might become so, and the hybrid hasn't tested any other charge. The valence-band top is the perfect cell's highest level, moved by r²SCAN's step from its k-point to the true top, and the gap of 0.6 eV is HSE06's by our DFT code.", "As the Fermi level rises through the gap, the defect's charge goes from +1 to 0. (+1/0) is shallow: no deeper state of its electron was found, and a hydrogen-like model with a calculated band mass of 0.18 free-electron masses binds it by under 0.01 eV. No negative state was found to be stable in the gap.", "Counting from the valence-band top, the study from r²SCAN+rVV10's energies, in the same gap, has (+1/0) shallow, under 0.01 eV from the conduction-band bottom by a hydrogen-like model.", "At a charge of +1, it has 3 In at 2.67 to 3.24 Å, where Se had 3 In at 2.64 to 2.95 Å, and lies 0.3 Å off the site.", "In HSE06 some of the charge is in a band at a charge of 0, so that state is left out.", "These further numbers aren't settled. A state at a charge of 0 isn't counted, since some of the charge is in a band. If it is counted, then by HSE06's own states, at +1 and 0, (+1/0) lies 0.57 eV inside the conduction band. The energy of so spread an electron depends on the cell. At its one k-point, the perfect crystal's lowest empty level lies 0.71 eV above the conduction-band bottom, and the electron gains up to 0.06 eV by exchange with itself.", "The remaining notes are on the crystal's structure and ground state.", "In r²SCAN+rVV10, a gap as narrow as this crystal's is often half the real one, or less."]}, "run_times": {"this_property": ["Our DFT code, r²SCAN single point (28 atoms, 12 k-points): 23 s on 4 vCPUs (AMD EPYC).", "Our DFT code, r²SCAN single point (28 atoms, 60 k-points): 19 s on 16 vCPUs (AMD EPYC).", "Our DFT code, r²SCAN single point with band energies, 4 runs (28 atoms, 32 k-points): from 16 s (bands at 7 k-points) to 42 s (bands at 70 k-points) on 16 vCPUs (AMD EPYC), summing to 95 s.", "Our DFT code, r²SCAN single point with band energies (28 atoms, 24 k-points, bands at 4 k-points): 49 s on 4 vCPUs (Intel Xeon Platinum 8488C).", "Our DFT code, HSE06 single point with band energies (28 atoms, 12 k-points, bands at 3 k-points): 3.5 min on 32 vCPUs (Intel Xeon).", "Our DFT code, r²SCAN DFPT permittivity and Born charges with their ground state (28 atoms, 12 k-points): 12 min on 16 vCPUs (AMD EPYC).", "Our DFT code, r²SCAN DFPT Γ-point phonons with their ground state (28 atoms, 12 k-points): 4.1 min on one H100 GPU.", "pydefect, finite-size charge corrections, 14 runs: 2 to 3 s each on 4 vCPUs, summing to 33 s.", "Its runs, timed or not, include those on the perfect crystal, and the semilocal search for the defect's structures."]}}